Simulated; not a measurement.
{"fragment": "SiH4", "formula": "SiH4", "covered_by": "F*, 12 in the cell, or 9.7 a nm²", "face": "tetragonal MoSi₂(112)", "about": "Part of a network of reactions for the thermal atomic layer deposition of MoSi2 on itself. The slab was cut from the crystal at rev-vdW-DF2's lattice (a = 3.215, c = 7.867 Å), and is 8.3 Å thick, with its lowest 57% of atoms held and Si outermost. In rev-vdW-DF2 it had the lowest surface energy of 19 endings of 9 low-index faces that aren't polar, each in its smallest cell, at chemical potentials midway between those of the film's equilibria with its two neighbouring solids. In rev-vdW-DF2's tests of this slab with Cl, CO and an adatom, a finer k-mesh than the energies' moved an energy of adsorption by up to 0.02 eV (1.8%), a wider cell (where the site was the same) by 0.03 eV (2.3%), and more held layers by 0.09 eV (7.4%), where the percentages are of those energies' mean size. Its outer atoms shift off their symmetric places, in patterns that lie within 0.02 eV a cell of one another. The film is taken to be this form of the crystal, though it may grow in another, or be amorphous.", "method": "Plane-wave PAW DFT in our DFT code. rev-vdW-DF2 made the structures and vibrations, from starts that learned potentials proposed, and r²SCAN+rVV10, optB88-vdW and RPBE are single points on those structures. optB88-vdW is close kin to rev-vdW-DF2, so their agreement shows little. RPBE has no dispersion, so it binds large fragments too weakly, to the slab and to each other. A star marks what is adsorbed. Energies are electronic, with no zero-point energy unless they say so. PET-MAD ran with D3 dispersion. The slab is Mo24Si60, with its lowest 48 atoms held, in a cell of 1.24 nm² by 25 Å, with a dipole correction. Its k-mesh is 2×2 shifted for structures and 3×3 for energies, which are extrapolated from a Gaussian smearing of 0.2 eV. Each energy had a search for lower electronic states. rev-vdW-DF2's also tested for a magnet, and the other methods have spin only where it found one. In a bond or a structure the slab's atoms are marked (s) and the layer's (l), and z is from the slab's highest atom under the layer alone. Atoms count as bonded within 1.22 times the sum of their covalent radii plus 0.1 Å, and hollows of different stacking aren't told apart. Wavenumbers are with the slab held still, so by the reduced mass the stretch of a bond to one of its atoms is too low, by up to about half where that atom is much the lighter. The layer is held still too, so the stretch of a heavy atom's bond to one of its light atoms can be several times too low. The layer's copies are spectators, and whatever the equation names is added to them. Every structure has that same count, which stay whole on the slab but are arranged anew, and its energy is taken against the layer alone, as its own search arranged it, which needn't be the lowest way. What is added can squeeze the spectators into the rest of a small cell, which can cost more than on a wide face at this coverage. Only a metal atom that is added, bare or in a complex, may bond to spectators, and not if one of its ligands is their like. Any other bond to one counts as another species, and so as another step. Whether such a layer would form, or last at a process's temperature, isn't tested here.", "the_layer_alone_in_rev-vdW-DF2": {"copies_by_their_bonds": {"F to 1 Si": 8, "F to 1 Mo and 1 Si": 3, "F to 2 Si": 1}, "it_rebuilds_the_face": "It moves atoms of the slab by up to about 1.6 Å."}, "known_errors": ["Against 9 binding energies of H, O and small molecules on Ru, Rh and Ir, derived from measurements, the mean absolute error was 0.33 eV (29% of the mean size) in rev-vdW-DF2, 0.49 (43%) in r²SCAN+rVV10, 0.33 (29%) in optB88-vdW and 0.29 (25%) in RPBE. In rev-vdW-DF2, all of them were too strong. RPBE's error is mostly that of NH₃ and two alkanes, which it binds too weakly or not at all. In rev-vdW-DF2, 7 differences between them of over 0.2 eV (0.61 on average) were 25% off, and 100% had the right sign. So rev-vdW-DF2 missed our pass mark (0.2 eV and 25%, with differences under 50% off and 85% right in sign). Trends between faces are barely tested. No measured case had a halogen, a precursor or a large ligand, or was on Mo or a compound.", "That check is of clean faces. Among spectators only two values were checked, water's binding among O on Ru and CO's barrier to burning among O on Rh (with 0.44 of a layer, against the measured 0.5), and the mean absolute error was 0.18 eV (20% of the mean size) in rev-vdW-DF2, 0.33 (37%) in r²SCAN+rVV10, 0.18 (21%) in optB88-vdW and 0.27 (30%) in RPBE. These are too few for a pass.", "A lower arrangement may exist. A fragment that is no step's reactant has seldom had such a start.", "Of 161 random states and tops on covered faces, a search twice as long from another seed found one lower by over 0.1 eV for 29 (18%), by 1.12 eV at most, and only a higher one for 25. It found one for 1 of the 2 that had none.", "In 14 random cases with no spin in the narrower cells, VASP's r²SCAN+rVV10 gave the saddles' heights over their two ends within 0.008 eV of this program's on average (1.0% of their mean size), and 0.04 eV at worst."], "search": "The learned potential PET-MAD relaxed 112 starts, and then 64 changes to the lowest. The starts brought the free molecule down onto the layer or into a hole in it, or took its poses from the clean face, so a lower form may lie behind a barrier. Some were set aside, as one of the slab's atoms left its site (4 starts). Another learned potential relaxed the lowest again. DFT relaxed 6 of the proposed structures.", "reaction": "SiH4(g) → SiH4*", "its_energy_eV": {"covered": {"rev-vdW-DF2": -0.32, "r²SCAN+rVV10": -0.32, "optB88-vdW": -0.4, "RPBE": 0.13, "range": "0.53 eV, 181% of their mean size (0.08 eV without RPBE)", "signs": "differ, but only by RPBE's"}, "clean": {"rev-vdW-DF2": -0.23, "r²SCAN+rVV10": -0.22, "optB88-vdW": -0.28, "RPBE": 0.1}}, "rise_from_the_clean_face_eV": {"rev-vdW-DF2": -0.09, "r²SCAN+rVV10": -0.09, "optB88-vdW": -0.12, "RPBE": 0.03, "range": "0.15 eV, of values near zero (0.03 eV without RPBE)", "signs": "too near zero to tell"}, "in_rev-vdW-DF2": {"bonded": "no bond to the slab", "bonded_on_the_clean_face": "no bond to the slab", "bonds_to_the_slab_Å": "none, and the nearest contact is 2.31 Å", "own_bonds_Å": {"Si1–H2": 1.49, "Si1–H3": 1.49, "Si1–H4": 1.49, "Si1–H5": 1.51}, "bader_charge_e": 0.07, "bader_charges_e": {"Si1": 2.62, "H2": -0.64, "H3": -0.64, "H4": -0.63, "H5": -0.64}, "work_function_eV": {"the_layer_alone": 6.27, "with_it": 6.01}, "wavenumbers_cm-1": "44 55 79 120 191 244 857 872 880 927 934 1996 2178 2193 2207", "to_the_nearest_spectators_Å": ["H3–F(l) 3.10", "Si1–F(l) 3.25", "H2–F(l) 3.38"], "structure_Å": "Si1 0.00 0.00 2.17; H2 -1.38 0.49 2.43; H3 0.15 -1.42 2.60; H4 1.02 0.87 2.81; H5 0.22 0.04 0.67; F(l) -0.90 -3.99 1.23; F(l) 0.13 2.89 0.69; F(l) -4.30 -0.65 1.17"}, "notes_on_the_results": {"doubts": ["SiH4*, with the layer, moves an atom of the slab by about 1.59 Å, so it doesn't simply lie on the face as that was cut."]}, "run_times": ["a search for a fragment's layers with the learned potential PET-MAD (113 atoms): 2,383 s on 16 vCPUs (AMD EPYC).", "anneals by molecular dynamics, and relaxations with a learned potential, and not DFT (96 atoms): 78 s on one shared H100.", "relaxations with a learned potential, and not DFT, 2 runs (96 to 101 atoms): 2 to 3 s each on one shared H100.", "rev-vdW-DF2 relaxation of a slab in our DFT code, 10 runs (96 to 101 atoms): 76 to 381 s each on 16 vCPUs (AMD EPYC, Intel Xeon).", "rev-vdW-DF2 single point on a slab in our DFT code, with a search for lower electronic states, 3 runs (96 to 101 atoms): 21 to 333 s each on 16 vCPUs (AMD EPYC, Intel Xeon).", "a search for a fragment's poses with the learned potential PET-MAD (89 atoms): 135 s on 16 vCPUs (AMD EPYC).", "a search for a fragment's poses among spectators with the learned potential PET-MAD (101 atoms): 847 s on 16 vCPUs (AMD EPYC).", "r²SCAN+rVV10 single point on a slab in our DFT code, with a search for lower electronic states, 2 runs (96 to 101 atoms): 116 to 143 s each on 16 vCPUs (AMD EPYC).", "optB88-vdW single point on a slab in our DFT code, with a search for lower electronic states, 2 runs (96 to 101 atoms): 35 to 36 s each on 16 vCPUs (AMD EPYC).", "RPBE single point on a slab in our DFT code, with a search for lower electronic states, 2 runs (96 to 101 atoms): 26 to 51 s each on 16 vCPUs (AMD EPYC, Intel Xeon).", "rev-vdW-DF2 force constants of an adsorbate by finite differences in our DFT code (101 atoms): 1,193 s on 16 vCPUs (Intel Xeon)."]}